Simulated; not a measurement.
{"formula": "Ca2SnSe4", "space_group": "Cmmm", "property": "refractive index and optical absorption", "method": {"name": "r²SCAN+rVV10 by independent particles, moved to HSE06's gap, without excitons, local fields, phonons or spin–orbit coupling", "program": "dft", "known_error": "In our tests on 54 crystals with direct gaps over 1.2 eV, it missed the refractive index measured below the gap by 3% on average, while Abbe numbers were about a quarter too high, and absorption near the edge was often only half the measured."}, "notes": ["The onsets share the error of HSE06's gap. In our tests on 150 semiconductors to which it gave 1 to 4 eV, HSE06 missed the measured gap by 0.3 eV on average, and was up to about 1 eV too narrow in ionic ones."], "caution": "Some of these results are doubtful; see the notes after them.", "values": {"refractive_index_at_long_wavelengths": 2.51, "electronic_permittivity": 6.28, "refractive_index_at_589_nm": 2.69, "refractive_index_at_589_nm_by_polarisation": {"along a": 2.61, "along b": 2.64, "along c": 2.81}, "birefringence_at_long_wavelengths": 0.125, "birefringence_at_589_nm": 0.198, "abbe_number": null, "onset_of_direct_absorption_at_1_per_μm_eV": 1.41, "onset_above_band_gap_eV": 0.22, "onset_of_direct_absorption_at_10_per_μm_eV": 2.68, "direct_absorption_at_589_nm_per_μm": 4.2, "efficiency_of_an_ideal_solar_cell_0.5_μm_thick_by_direct_absorption_percent": 27.3}, "structure": {"cell": {"a": 8.406, "b": 11.722, "c": 4.003}, "sites": [["Ca", "4e", 0.25, 0.25, 0], ["Sn", "2c", 0.5, 0, 0.5], ["Se", "4g", 0.275, 0, 0], ["Se", "4j", 0, 0.2662, 0.5]], "relaxed_in": "r²SCAN+rVV10", "starting_structure": "a calculated one, made by putting other elements into a structure from the Materials Project or the Crystallography Open Database and relaxing it with the learned potential PET-OMat"}, "ground_state": {"method": "r²SCAN+rVV10", "program": "dft", "energy_above_hull_meV_per_atom": 51, "magnetic_order": "none"}, "notes_on_the_results": {"notes": ["Every transition is moved up by 0.48 eV, which makes the least direct gap 1.19 eV, as in HSE06. That is also its band gap.", "The transition across r²SCAN+rVV10's least direct gap, at Γ, is weak: its Kane energy 2|p|²/m is 0.46 eV, as a mean over polarisations (0.00 along a, 0.00 along b and 1.4 along c). The first transition at that point whose mean Kane energy is 1 eV or more lies 0.22 eV higher.", "Some polarisation reaches 1 per μm at 1.25 eV, and at 1.45 eV all of them do, a spread of 0.20 eV. By axis, it is first reached at 1.45 eV along a, 1.40 eV along b and 1.25 eV along c.", "Up to 8 eV, the mean ε₂, smoothed by 0.1 eV, has peaks of 2.6 at 3.2 eV and 12 at 5.8 eV.", "Light of 589 nm lies above the direct gap, so the index there is the real part of a complex one, which we haven't tested and which can change fast with the wavelength. The mean index rises by 0.1031 from 656 to 486 nm, for an Abbe number of 16.4, which doesn't count, since the crystal absorbs at or near those wavelengths.", "Sunlight (AM1.5G) offers 40.7 mA/cm² above the band gap of 1.19 eV, of which a film 500 nm thick on a mirror, with no reflection at its front, absorbs 33.4. With only the radiative loss of a perfect absorber with that gap, a film's efficiency would be 27.3%.", "Spin–orbit coupling, which is left out, narrows the least direct gap by 0.09 eV, and may move the onsets by as much.", "The remaining notes are on the crystal's structure and ground state.", "Another structure of this formula, one built by analogy with a form of Ca₂SiSe₄, in space group Pnma, lies 14 meV per atom below the crystal.", "At its size, the gap in r²SCAN+rVV10 is typically 20 to 40% too narrow, by our tests, and can be under half the real one."]}, "run_times": {"this_property": ["HSE06 single point with band energies (7 atoms, 105 k-points, bands at 6 k-points): 32 s on 16 vCPUs (AMD EPYC).", "r²SCAN+rVV10 single point with independent-particle optics (7 atoms, 168 k-points, 84-point k-mesh for the optics, 95 bands, k·p interpolation between the k-points): 46 s on 4 vCPUs (AMD EPYC).", "r²SCAN+rVV10 single point with independent-particle optics (7 atoms, 168 k-points, 1 k-point for the optics, 22 empty bands): 24 s on 4 vCPUs (AMD EPYC).", "Together these used 13 vCPU-minutes."]}}